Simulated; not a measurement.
{"formula": "LiAcPt2Sn2", "space_group": "P-3m1", "property": "relaxed structure and formation energy", "method": {"name": "r²SCAN", "program": "our DFT code", "known_error": "On alloys and other crystals with few anions or none in our tests, it missed measured formation enthalpies by 0.05 eV per atom and volumes by 1.5% on average."}, "notes": ["A learned potential took the relaxation's first steps, and DFT finished it. No distortion of lower symmetry was looked for, except any that an order of spins or orbitals brings, so the crystal may be unstable against one.", "The values with spin–orbit coupling rest on a further run, with no atom moved. All the others leave it out. In our tests on six compounds, our DFT code and VASP differed by 0.01 eV per atom on average in the coupling's effect on the formation energy.", "The hull is built from a list of measured and predicted phases of these elements, in the same method. Most of those were relaxed by a learned potential and then loosely by DFT, which in a few left the potential's cell as it was.", "In our tests the cohesive energies of 22 transition metals missed by 0.4 eV per atom on average, and a compound carries its elements' errors in proportion.", "The states at the Fermi level are averaged over about 0.1 eV.", "The formation energy is relative to bcc Li, fcc Ac, fcc Pt and grey Sn.", "Our list of phases has no other structure of this formula, so none was compared.", "r²SCAN puts grey tin, the reference for Sn, about 0.1 eV per atom too far below white tin, the metal (against the real difference in Mehl et al., arXiv:2010.07168). So a metal's formation energy can be about 0.1 eV too high for each Sn atom, as our fit to measured intermetallics also finds, with a wide scatter. That changes its energy above the hull only where elemental Sn is a competing phase.", "Actinium has no stable isotope, so this crystal is radioactive."], "structure": {"cell": {"a": 4.597, "c": 7.374}, "sites": [["Li", "1a", 0, 0, 0], ["Ac", "1b", 0, 0, 0.5], ["Pt", "2d", "1/3", "2/3", 0.2077], ["Sn", "2d", "1/3", "2/3", 0.8293]], "relaxed_in": "r²SCAN", "before_relaxation": {"source": "a calculated one from the Alexandria database", "space_group": "P-3m1", "cell": {"a": 4.636, "c": 7.324}, "sites": [["Li", "1a", 0, 0, 0], ["Ac", "1b", 0, 0, 0.5], ["Pt", "2d", "1/3", "2/3", 0.211], ["Sn", "2d", "1/3", "2/3", 0.8259]]}}, "values": {"formation_energy_eV_per_atom": -0.918, "energy_above_hull_meV_per_atom": 0, "cohesive_energy_eV_per_atom": 4.75, "band_gap_eV": 0.0, "states_at_fermi_level_per_eV_per_atom": 0.52, "unenhanced_sommerfeld_coefficient_mJ_per_K2_per_mol_of_atoms": 1.22, "density_g_per_cm3": 10.6, "volume_Å3_per_atom": 22.49, "magnetic_order": "none", "formation_energy_with_spin_orbit_eV_per_atom": -0.899, "band_gap_with_spin_orbit_eV": 0.0, "states_at_fermi_level_with_spin_orbit_per_eV_per_atom": 0.52, "dimensions_of_bonding": 3, "is_polar": false, "nearest_neighbours_Å": {"Pt–Sn": 2.67, "Li–Sn": 2.94, "Ac–Pt": 3.42}, "neighbours": {"Li": "6 Sn at 2.94 Å, 6 Pt at 3.06 Å and 2 Ac at 3.69 Å", "Ac": "6 Pt at 3.42 Å, 6 Sn at 3.60 Å and 2 Li at 3.69 Å", "Pt": "4 Sn (3 at 2.67 and 1 at 2.79 Å), 3 Li at 3.06 Å and 3 Ac at 3.42 Å", "Sn": "4 Pt (3 at 2.67 and 1 at 2.79 Å), 3 Li at 2.94 Å and 3 Ac at 3.60 Å"}, "shortest_distances_of_other_pairs_Å": {"Sn–Sn": 3.66}, "lowest_mixture_of_other_formulas": [{"formula": "AcPt2Sn2", "space_group": "P2_1/m", "share_of_atoms": 0.417, "formation_energy_eV_per_atom": -0.989, "structure_is_by_analogy": true}, {"formula": "Li2PtSn", "space_group": "F-43m", "share_of_atoms": 0.333, "formation_energy_eV_per_atom": -0.686, "structure_is_from": "the Materials Project"}, {"formula": "AcPtSn", "space_group": "P-62m", "share_of_atoms": 0.25, "formation_energy_eV_per_atom": -1.082, "structure_is_by_analogy": true}], "energy_above_that_mixture_meV_per_atom": -7}, "notes_on_the_results": {"notes": ["No lower state came from starting with parallel spins."]}, "run_times": {"relaxation_and_ground_state": ["The learned potential PET-MAD, first guess at the structure, which DFT may not use (6 atoms): 10 s on 4 vCPUs (AMD EPYC).", "Our DFT code, r²SCAN single point, 5 runs (6 atoms): from 14 s (288 k-points, light settings) to 53 s (288 k-points, spin-polarised, light settings) on 4 vCPUs (Intel Xeon), summing to 2.8 min.", "Our DFT code, r²SCAN relaxation (6 atoms, 384 k-points, 5 steps): 85 s on 4 vCPUs (Intel Xeon).", "Our DFT code, r²SCAN relaxation (6 atoms, 847 k-points, 4 steps): 23 s on 16 vCPUs (Intel Xeon).", "Our DFT code, r²SCAN single point with band energies (6 atoms, 450 k-points, bands at 207 k-points): 90 s on 4 vCPUs (Intel Xeon).", "Our DFT code, r²SCAN single point with density of states (6 atoms, 196 k-points, 1,568-point k-mesh for the density of states): 20 s on 4 vCPUs (Intel Xeon).", "Our DFT code, r²SCAN+SOC single point with density of states (6 atoms, 196 k-points, 1,568-point k-mesh for the density of states): 81 s on 16 vCPUs (Intel Xeon).", "Together these used 52 vCPU-minutes."]}}